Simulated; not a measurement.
{"formula": "FeRhAs", "space_group": "P2_1/m", "property": "band gap", "method": {"name": "HSE06, without phonons or spin–orbit coupling", "program": "dft", "known_error": "In our tests HSE06 closed several narrow gaps, of up to 0.3 eV, and an optical one of 0.75 eV. A zero can also be false where the real crystal has a lower symmetry."}, "notes": ["The run keeps the crystal's symmetry, so it could miss a gap that needs orbitals or charges to order.", "The remaining notes are on the crystal's structure and ground state.", "r²SCAN puts the magnetic metals Cr, Fe and Co too low in energy beside many of their compounds, so one that has been made can seem unstable, most of all where that element is among its competing phases.", "In square sheets of Fe in tetrahedra, r²SCAN gives moments that are too large, and often a gap. Real crystals with such sheets are mostly metals, with smaller moments or, as in FeSe and LiFeAs, no magnetic order.", "r²SCAN can give a metal moments that are too large, or that the real one lacks, and can choose the wrong order."], "caution": "The crystal's structure or ground state is in some doubt; see the notes after the results.", "structure": {"cell": {"a": 3.625, "b": 3.555, "c": 6.409, "beta": 92.28}, "sites": [["Fe", "2e", 0.2228, 0.25, 0.0085], ["Rh", "2e", 0.7591, 0.25, 0.6371], ["As", "2e", 0.7349, 0.25, 0.2644]], "relaxed_in": "r²SCAN", "starting_structure": "a guess, made by putting other elements into another crystal's structure, and relaxing or resizing it with learned potentials"}, "values": {"band_gap_eV": 0.0}, "ground_state": {"method": "r²SCAN", "program": "dft", "energy_above_hull_meV_per_atom": 141, "band_gap_eV": 0.0, "magnetic_order": "antiferromagnetic"}, "notes_on_the_results": {"notes": ["The valence and conduction bands overlap, by at least 0.41 eV.", "The remaining notes are on the crystal's structure and ground state.", "The crystal's relaxation began in space group P4/nmm with 6 atoms in the primitive cell, and didn't keep that symmetry.", "Learned potentials relaxed some other structures of this formula and put them higher, and DFT didn't calculate them, so one may still be lower.", "Against the structure on which the magnetic orders were first compared, the lowest one's relaxation strains the crystal by up to 2.7% and shifts atoms by up to 0.11 Å."]}, "run_times": {"this_property": ["HSE06 single point with band energies (12 atoms, 96 k-points, bands at 14 k-points, spin-polarised): 1.8 min on 16 vCPUs (AMD EPYC).", "HSE06 single point (12 atoms, 96 k-points, spin-polarised): 64 s on 16 vCPUs (AMD EPYC).", "Together these used 46 vCPU-minutes."]}}